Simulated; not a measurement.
{"formula": "K4CuSi2O7", "space_group": "P-1", "property": "refractive index and optical absorption", "method": {"name": "r²SCAN by independent particles, moved to HSE06's gap, without excitons, local fields, phonons or spin–orbit coupling", "program": "dft", "known_error": "We have no test on magnets, and in our tests on 54 other crystals with direct gaps over 1.2 eV, it missed the refractive index measured below the gap by 3% on average."}, "notes": ["The onsets share the error of HSE06's gap. In our tests on nine magnetic oxides of copper, HSE06's gap was always wider than the measured one, by 1.4 eV on average.", "The remaining notes are on the crystal's structure and ground state.", "r²SCAN can choose the wrong magnetic order, or give one to a crystal that really has none."], "caution": "Some of these results are doubtful; see the notes after them.", "structure": {"cell": {"a": 6.049, "b": 6.796, "c": 6.867, "alpha": 113.89, "beta": 99.69, "gamma": 106.63}, "sites": [["K", "2i", 0.1864, 0.4298, 0.7847], ["K", "2i", 0.4307, 0.9532, 0.7199], ["Cu", "1a", 0, 0, 0], ["Si", "2i", 0.2787, 0.4263, 0.2745], ["O", "1h", 0.5, 0.5, 0.5], ["O", "2i", 0.0179, 0.2638, 0.2736], ["O", "2i", 0.2867, 0.6576, 0.2628], ["O", "2i", 0.3174, 0.2325, 0.0569]], "relaxed_in": "r²SCAN", "starting_structure": "a calculated one from the Open Quantum Materials Database"}, "values": {"refractive_index_at_long_wavelengths": 1.55, "electronic_permittivity": 2.41, "refractive_index_at_589_nm": 1.57, "refractive_index_at_589_nm_by_polarisation": {"at 35° from c": 1.53, "at 24° from a": 1.55, "at 47° from b": 1.63}, "birefringence_at_long_wavelengths": 0.091, "birefringence_at_589_nm": 0.105, "abbe_number": 45, "onset_of_direct_absorption_at_1_per_μm_eV": 3.85, "onset_above_band_gap_eV": 0.01, "onset_of_direct_absorption_at_10_per_μm_eV": 5.17, "direct_absorption_at_589_nm_per_μm": 0, "efficiency_of_an_ideal_solar_cell_0.5_μm_thick_by_direct_absorption_percent": 0.1}, "ground_state": {"method": "r²SCAN", "program": "dft", "energy_above_hull_meV_per_atom": 13, "magnetic_order": "antiferromagnetic"}, "notes_on_the_results": {"notes": ["Every transition is moved up by 2.12 eV, which makes the least direct gap 3.85 eV, as in HSE06. That is also its band gap, to within 0.02 eV.", "The transition across r²SCAN's least direct gap is weak: its Kane energy 2|p|²/m is 0.01 eV, as a mean over polarisations. No transition at that point up to 3.0 eV higher has a mean Kane energy of 1 eV.", "Some polarisation reaches 1 per μm at 3.85 eV, and each has done so by 5.09 eV. But they don't all reach it at once until 7.14 eV.", "Up to 11 eV, the mean ε₂, smoothed by 0.1 eV, has 5 peaks, of which the lowest in energy and the most prominent are 0.82 at 5.3 eV, 1.5 at 5.8 eV, 0.38 at 6.5 eV and 0.73 at 7.5 eV.", "The shift exceeds the gap that it corrects, so the strength of the absorption near the edge is uncertain. Where that absorption is strong, the index is uncertain too, even at long wavelengths. In a magnet one shift for all transitions is crude, and those within an ion's own shell, which colour many such crystals, are missing.", "The remaining notes are on the crystal's structure and ground state.", "Without a U, the gap in r²SCAN of a compound with moments on an open d shell can be several times too narrow."]}, "run_times": {"this_property": ["HSE06 single point with band energies (28 atoms, 18 k-points, bands at 7 k-points, spin-polarised): 66 s on 16 vCPUs (Intel Xeon).", "r²SCAN single point with independent-particle optics (28 atoms, 90 k-points, 200 bands, k·p interpolation between the k-points, spin-polarised): 2.4 min on 16 vCPUs (Intel Xeon).", "r²SCAN single point with independent-particle optics (28 atoms, 90 k-points, 1 k-point for the optics, 42 empty bands, spin-polarised): 72 s on 16 vCPUs (Intel Xeon).", "Together these used 76 vCPU-minutes."]}}